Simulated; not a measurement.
{"formula": "InNbO4", "space_group": "P2/c", "property": "relaxed structure and ground state", "method": {"name": "revPBE", "program": "dft", "in_general": "The crystal is relaxed with density functional theory in a plane-wave PAW code, using revPBE, a GGA functional, with spin. DFT starts from a learned potential's guess (PET-MAD or PET-OMat) where that lies near the starting structure, and from the starting structure too where the guess goes far. A few collinear magnetic orders are tried wherever a moment survives, and the relaxation keeps the starting symmetry unless such an order lowers it. All this is at 0 K, for perfectly ordered crystals, without zero-point energy, spin–orbit coupling, a Hubbard U or long-range dispersion forces."}, "structure": {"cell": {"a": 4.922, "b": 5.92, "c": 5.226, "beta": 91.09}, "sites": [["In", "2e", 0, 0.1807, 0.25], ["Nb", "2f", 0.5, 0.6759, 0.25], ["O", "4g", 0.2415, 0.1232, 0.6003], ["O", "4g", 0.2876, 0.3958, 0.0614]], "relaxed_in": "revPBE", "starting_structure": "a measured one from the Crystallography Open Database", "before_relaxation": {"space_group": "P2/c", "cell": {"a": 4.835, "b": 5.771, "c": 5.144, "beta": 91.13}, "sites": [["In", "2e", 0, 0.1825, 0.25], ["Nb", "2f", 0.5, 0.6779, 0.25], ["O", "4g", 0.24, 0.118, 0.599], ["O", "4g", 0.283, 0.398, 0.062]]}}, "values": {"volume_Å3_per_atom": 12.69, "density_g_per_cm3": 5.93, "formation_energy_eV_per_atom": -2.071, "band_gap_eV": 3.09, "least_direct_gap_eV": 3.24, "magnetic_order": "none"}, "measured": ["Measured at an unlisted temperature: a = 4.835 Å, b = 5.771 Å, c = 5.144 Å and β = 91.13° (Brixner and Chen, Materials Research Bulletin 15, 607, 1980; COD 1524100). The relaxed volume is 6.1% larger. In the measured cell, the relaxed fractional coordinates put every atom within 0.04 Å of its measured place."], "notes_on_the_results": {"notes": ["Relaxed InNbO₄: space group P2/c, 12 atoms in the primitive cell, 12.69 Å³ per atom, 5.93 g/cm³", "Neighbours: In has 6 O (2 at 2.16, 2 at 2.19 and 2 at 2.30 Å) [InO₆ octahedron, angles 77 to 108°]. Nb has 6 O (2 at 1.90, 2 at 2.00 and 2 at 2.19 Å) [NbO₆ octahedron, uneven bonds, angles 74 to 102°]. O1 has 1 Nb at 1.90 Å and 2 In at 2.19 and 2.30 Å. O2 has 2 Nb at 2.00 and 2.19 Å and 1 In at 2.16 Å. The shortest Nb–Nb distance is 3.34 Å, In–In 3.38 Å and In–Nb 3.66 Å.", "Formation energy: −2.071 eV per atom, from tetragonal In (space group I4/mmm), bcc Nb (space group Im-3m) and O₂ molecules.", "Magnetism: no moments survive from a start with parallel spins.", "Band gap (revPBE): 3.09 eV, indirect, from a point near k = (0.33, 0, −0.27) to a point near k = (0.16, 0, 0.49). The least direct gap is 3.24 eV, at the zone-boundary point k = (0, 0.5, 0). Here k is in the reciprocal axes of the conventional cell."]}, "run_times": {"this_calculation": ["revPBE single point, 2 runs (12 atoms): 5 s (72 k-points, spin-polarised) and 9 s (256 k-points) on 4 vCPUs (AMD EPYC).", "revPBE relaxation (12 atoms, 72 k-points, 8 steps): 8 s on 4 vCPUs (AMD EPYC).", "revPBE single point with band energies, 3 runs (12 atoms, 60 k-points): from 4 s (bands at 20 k-points) to 9 s (bands at 149 k-points) on 4 vCPUs (AMD EPYC), summing to 19 s.", "Together these used 2.7 vCPU-minutes."]}}